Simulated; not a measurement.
{"formula": "Sr2PtCu3Sn4", "space_group": "P-4m2", "property": "plasma frequency and Fermi velocity", "method": {"name": "r²SCAN", "program": "The DFT code and BoltzTraP2 26.3.1", "known_error": "In our tests on 28 metals, its plasma frequencies missed the measured ones by 13% in the median and were mostly too high, most of all in the magnets Fe and FeSn, at 1.7 and 2.6 times the measured."}, "notes": ["BoltzTraP2 interpolated the bands from 3915 irreducible k-points. The sums over the Fermi surface are at 300 K, without spin–orbit coupling. The plasma frequency is Drude's, unscreened. All electrons are taken to have one mean free path λ, which isn't calculated. Correlations that make electrons heavier are left out."], "values": {"plasma_frequency_eV": 5.17, "rms_fermi_velocity_1e5_m_per_s": 7.52, "resistivity_times_mean_free_path_1e-16_ohm_m2": 14.5, "lowest_plasma_frequency_eV": 3.09, "highest_plasma_frequency_eV": 5.94, "resistivity_times_mean_free_path_along_best_axis_1e-16_ohm_m2": 11.2, "resistivity_times_mean_free_path_along_worst_axis_1e-16_ohm_m2": 35.3}, "structure": {"cell": {"a": 4.575, "c": 10.718}, "sites": [["Sr", "2g", 0, 0.5, 0.2416], ["Pt", "1a", 0, 0, 0], ["Cu", "1b", 0.5, 0.5, 0], ["Cu", "2g", 0, 0.5, 0.632], ["Sn", "1c", 0.5, 0.5, 0.5], ["Sn", "1d", 0, 0, 0.5], ["Sn", "2g", 0, 0.5, 0.8747]], "relaxed_in": "r²SCAN", "starting_structure": "a calculated one from the Alexandria database"}, "ground_state": {"method": "r²SCAN", "program": "dft", "energy_above_hull_meV_per_atom": 45, "magnetic_order": "none"}, "notes_on_the_results": {"notes": ["The plasma frequency is 5.94 eV in the ab plane and 3.09 along c, with a root mean square of 5.17. On their own k-mesh, these sums have 0.40 states per eV and atom at the Fermi level.", "The resistivity times λ is 11.2 × 10⁻¹⁶ Ω m² in the ab plane and 35.3 along c, with a harmonic mean of 14.5."]}, "run_times": {"this_property": ["r²SCAN single point with band energies (10 atoms, 196 k-points, bands at 40 k-points): 31 s on 4 vCPUs (AMD EPYC).", "r²SCAN single point with band energies, 13 runs (10 atoms, 196 k-points): from 15 s (bands at 105 k-points) to 2.1 min (bands at 1,305 k-points) on 16 vCPUs, summing to 10 min.", "BoltzTraP2, band interpolation and Boltzmann transport, 5 runs (10 atoms): from 6 s (5 bands, 40 irreducible k-points) to 20 s (6 bands, 1,470 irreducible k-points) on 4 vCPUs (AMD EPYC), summing to 46 s.", "BoltzTraP2, band interpolation and Boltzmann transport (10 atoms, 6 bands, 3,915 irreducible k-points): 2.1 min on 32 vCPUs (AMD EPYC).", "Together these used 3.9 vCPU-hours."]}}